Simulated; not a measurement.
{"formula": "LaYIr4Si4", "space_group": "P4/mmm", "property": "Mössbauer parameters", "of": {"nucleus": "193Ir"}, "method": {"name": "r²SCAN", "program": "dft", "known_error": "These runs use's own PAW data, which differ from the ground state's."}, "notes": ["Spin–orbit coupling is left out, which can move the gradients at and beside Ir. In our tests it moved some heavy elements' by next to nothing, and Bi's in Bi₂Se₃ by over half."], "values": {"sites": {"Ir": {"isomer_shift_mm_per_s": -0.09, "quadrupole_splitting_mm_per_s": -0.81, "Vzz_1e21_V_per_m2": -5.27, "asymmetry": 0.05, "Vzz_axis": "along c"}}}, "structure": {"cell": {"a": 4.092, "c": 10.162}, "sites": [["La", "1a", 0, 0, 0], ["Y", "1d", 0.5, 0.5, 0.5], ["Ir", "4i", 0, 0.5, 0.2568], ["Si", "2g", 0, 0, 0.3806], ["Si", "2h", 0.5, 0.5, 0.1327]], "relaxed_in": "r²SCAN", "starting_structure": "a guess, made by putting other elements into another crystal's structure, and relaxing or resizing it with learned potentials"}, "ground_state": {"method": "r²SCAN", "program": "dft", "energy_above_hull_meV_per_atom": 0, "magnetic_order": "none"}, "notes_on_the_results": {"notes": ["The parameters are for atoms at rest. Velocities are for the γ ray of 73 keV. The splitting has the sign of eQVzz, for the ground level's tabulated quadrupole moment Q of +751 mb (Stone, IAEA, INDC(NDS)-0833, 2021).", "By Löwdin's projections in the DFT code, Ir's d orbitals hold 8.08 electrons, and dxy + dx²−y² − (dxz + dyz)/2 − dz² is −0.15, with z along the axis of Vzz. These counts move charge from anions to cations, so they compare only between sites with like neighbours, and to about 0.03 electron. A positive imbalance makes Vzz more positive, but uneven p orbitals, which aren't counted, often outweigh it.", "The isomer shift is against Ir metal, from the density at the nucleus by a straight line that is fitted to the measured shifts of 7 sites. So few sites make the known error itself unsure, and five of them are complex ions, which we calculated in salts of our own choice."]}, "run_times": {"this_property": ["r²SCAN single point with electric field gradients (10 atoms, 2,312 k-points): 47 s on 4 vCPUs (Intel Xeon).", "r²SCAN single point with electric field gradients on a coarser k-mesh as a check (10 atoms, 1,152 k-points): 2.0 min on 4 vCPUs (Intel Xeon).", "r²SCAN single point (10 atoms, 576 k-points): 23 s on 4 vCPUs (AMD EPYC).", "Together these used 13 vCPU-minutes."]}}